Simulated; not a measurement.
{"title": "On bare monoclinic HfO₂(-111), one Hf atom takes 2 CF₃COO", "sort": "removal by an acid", "process": "A model of a step in thermal atomic layer etching. Materials and reagents are varied systematically, so this pair needn't be a known or workable etch.", "surface": "bare monoclinic HfO₂(-111). The reacting atom is one of the top Hf atoms, chosen for its low coordination. It starts with 6 O as neighbours.", "notation": "Each energy is that of its equation's right side less the left, so it's negative where energy is released. What isn't in square brackets is a gas.", "series": [{"series": "On oxides, a metal atom takes 2 CF₃COO", "what_changes": "the surface", "here": "bare monoclinic HfO₂(-111)"}, {"series": "On bare monoclinic HfO₂(-111), one Hf atom takes 2 of an anionic ligand", "what_changes": "the ligand", "here": "CF₃COO"}, {"series": "On bare monoclinic HfO₂(-111), one Hf atom takes one CF₃COO after another", "what_changes": "their number", "here": 2}], "method": {"slab": "The slab was cut from the bulk crystal, with 3 trilayers, of which the lowest is held. Its back is bare and relaxed. For this record DFT relaxed all but the 36 held atoms of the slab's 108 (Hf₃₆O₇₂), in a periodic cell of 11.87 by 12.09 Å at 114° (1.31 nm²) that is 27.5 Å high.", "dft": "Plane-wave PAW DFT in our DFT code, with a cutoff of 570 eV (around which the plane waves fade out), the Γ point alone, Gaussian smearing of 0.02 eV and a dipole correction. Each gas is one molecule in a box, at the same cutoff. Structures were converged on r²SCAN+rVV10's own forces, to 0.03 eV/Å unless a doubt says otherwise, by our optimiser, in which a learned potential only chooses the next point. Each energy is then a single point with a search for lower electronic states, magnetic ones included. The values in HSE06-D3(BJ), rev-vdW-DF2, RPBE and ωB97M-V are such single points on r²SCAN+rVV10's structures, and not those methods' own minima or saddles. RPBE has no dispersion term, so can put a state that dispersion binds, as it does a large adsorbed molecule, far too high.", "search": "Each changed surface was searched with the potential PET-MAD-S 1.6, learned from r²SCAN without spin, with D3(BJ) added, in 432 to 480 relaxations from random starts, short hot dynamics, ligands placed anew, hops of anions and hops of protons. Only forms in which every ligand is whole and bonded to the reacting atom, and no other metal atom has moved by over 1.6 Å, were counted. Those counts include a deeper search, from new starts and with more moves of anions, for the surface with 1 CF₃COO on its Hf atom and 1 H on its O atoms and the surface with 2 CF₃COO on its Hf atom and 2 H on its O atoms. For the surface with 2 CF₃COO on its Hf atom and 2 H on its O atoms, DFT also relaxed a form that was found from another start, or on the matching slab of Zr. Molecules' shapes and spins were searched with the learned potential OrbMol-v2. DFT relaxed the lowest one or few of each, and its own lowest is given. A lower form may exist."}, "known_errors": ["This sort missed our check against whether acetylacetone etches oxide powders continuously, a little or not at all, which tests only an order. Over 9 cases, the energy of an atom's whole removal from one flat face in r²SCAN+rVV10 put 7 of 20 like pairs (35%) in the measured order, where the mark was 75% and chance gives 50%. So these energies alone don't tell which oxides an acid etches. No other acid was tested. Split afterwards, 4 of 6 pairs of one valence were right, but only 3 of the other 14. The likely reason is that these energies lack the entropy of the gas that is used up, and so favour a metal that takes more ligands.", "A search with twice the effort and another seed led DFT to a form of one of the changed surfaces over 0.1 eV lower in 11 of 46 repeated cases (by up to 1.33 eV). Those repeats were made without any deeper search. On halides, slabs with 1.5 to 2.1 times the atoms changed 12 cases' energies by 0.076 eV on average (2.1% of their mean size), and by at most 0.22. VASP, on the same structures and where it found the same total moments, changed 26 cases' energies by 0.035 eV on average (1.3% of their mean size), and by at most 0.18. A finer k-mesh changed 24 cases' energies by 0.007 eV on average (0.2% of their mean size), and by at most 0.08.", "With two or more ligands on the atom, one search alone can miss a far lower form. ", "Molecules and crystals passed our check of the changes between like cases, against measured or tabulated enthalpies, which include the vibrations that these energies lack. r²SCAN+rVV10's mean errors, with their shares of the enthalpies' mean size, were 0.17 eV (5%) for 19 sublimations of halides, 0.10 eV (9%) for 13 gaseous dimers and adducts, 0.31 eV (33%) for 9 gas reactions that each exchange two to four F for Cl (half of it from InF₃ alone) and 0.33 eV (35%) for 4 reactions that form gaseous acetylacetonates. In the first two groups its values mostly lie above the enthalpies. On r²SCAN+rVV10's structures the four shares were 4, 8, 50 and 52% in HSE06-D3(BJ); 11, 10, 39 and 46% in rev-vdW-DF2; 43, 42, 41 and 53% in RPBE; 4, 5, 35 and 24% in ωB97M-V.", "Energies are electronic ones, extrapolated to no smearing, with no zero-point, thermal or entropy terms and no spin–orbit coupling. They hold for this slab and coverage, and the slab's size wasn't varied for this case.", "These are differences between minima. No barrier was calculated, nor any decomposition of the ligands, and each gas is the one written molecule, though some would condense or form larger ones."], "values": [{"quantity": "energy to take up the last ligand from its acid", "definition": "[the surface with 1 CF₃COO on its Hf atom and 1 H on its O atoms] + CF₃COOH → [the surface with 2 CF₃COO on its Hf atom and 2 H on its O atoms]", "eV": {"r²SCAN+rVV10": -2.26, "HSE06-D3(BJ)": -2.04, "rev-vdW-DF2": -1.84, "RPBE": -0.51, "ωB97M-V": -2.37}, "agreement": "The 4 methods with dispersion agree on the sign, and span 0.53 eV, or 23% of r²SCAN+rVV10's value. RPBE, without dispersion, has the same sign as r²SCAN+rVV10."}], "notes": ["In the search for the surface with 2 CF₃COO on its Hf atom and 2 H on its O atoms, the learned potential met a form 0.79 eV below the given one, in which a ligand was no longer bonded to the reacting atom, and which DFT didn't calculate. That form was passed over, so the state may be metastable.", "With 2 CF₃COO, 1 of the surface's own O has changed site. That state's energy includes this, on which the methods can differ much."], "states": {"about": "All of these are r²SCAN+rVV10's, unless a key names another method. An atom's number is its place in the cell, and a bonded neighbour is any atom within about 1.3 times the sum of the covalent radii. A slab's gap and edges are those of the whole thin slab at its k-points, surface states and underside included, so they aren't the material's own. The dipole is the whole cell's, and is positive where its positive end is on top. Numbers differ from state to state. Positions are those of the reacting atom, its ligands and their bonded neighbours, or of the atoms around a vacancy, with the vacuum along +z.", "each": [{"state": "the starting surface", "formula": "Hf₃₆O₇₂", "bonded_neighbours_Å": {"Hf99": "O106 1.97, O75 1.99, O96 2.11, O78 2.24, O102 2.26, O105 2.26"}, "bonds_that_tie_it_to_the_surface_Å": {"Hf99": [1.97, 1.99, 2.11, 2.24, 2.26, 2.26]}, "bader_charges_e": {"Hf99": 2.69}, "gap_eV": {"r²SCAN+rVV10": 4.56, "HSE06-D3(BJ)": 5.67}, "band_edges_from_the_vacuum_eV": {"r²SCAN+rVV10": {"highest_filled": -6.86, "lowest_empty": -2.3}, "HSE06-D3(BJ)": {"highest_filled": -7.54, "lowest_empty": -1.87}}, "dipole_e_Å": 0.0, "positions_Å": "O75 -0.26 2.71 12.28; O78 -3.05 3.57 12.62; O96 0.09 5.15 13.83; Hf99 -1.19 3.47 13.87; O102 -2.40 1.60 14.22; O105 -2.34 5.36 14.33; O106 0.33 2.60 14.77"}, {"state": "the surface with 1 CF₃COO on its Hf atom and 1 H on its O atoms", "formula": "Hf₃₆C₂HO₇₄F₃", "other_starts_relaxed_by_dft_lie_higher_by_eV": [0.17, 0.23], "bonded_neighbours_Å": {"Hf99": "O75 2.07, O96 2.10, O78 2.13, O106 2.17, O105 2.20, O115 2.21, O102 2.25", "H116": "O106 0.96"}, "bonds_that_tie_it_to_the_surface_Å": {"Hf99": [2.07, 2.1, 2.13, 2.17, 2.2, 2.25]}, "ligands'_bonds_to_metal_atoms_Å": ["CF₃COO: O109–Hf89 2.20, O115–Hf99 2.21"], "rise_from_its_starting_place_Å": 0.04, "bader_charges_e": {"Hf99": 2.77, "O109": -1.28, "O115": -1.25, "sum over the ligands": -0.78}, "gap_eV": {"r²SCAN+rVV10": 4.38, "HSE06-D3(BJ)": 5.55}, "dipole_e_Å": -0.07}, {"state": "the surface with 2 CF₃COO on its Hf atom and 2 H on its O atoms", "formula": "Hf₃₆C₄H₂O₇₆F₆", "other_starts_relaxed_by_dft_lie_higher_by_eV": [0.2, 0.33, 0.33, 0.35], "bonded_neighbours_Å": {"Hf99": "O75 2.06, O96 2.08, O78 2.08, O105 2.19, O115 2.20, O102 2.21, O118 2.35", "H116": "O108 0.96", "H117": "O106 0.96"}, "bonds_that_tie_it_to_the_surface_Å": {"Hf99": [2.06, 2.08, 2.08, 2.19, 2.21]}, "ligands'_bonds_to_metal_atoms_Å": ["CF₃COO: O109–Hf89 2.24, O115–Hf99 2.20", "CF₃COO: O118–Hf82 2.27, O118–Hf99 2.35, O124–Hf88 2.35"], "rise_from_its_starting_place_Å": -0.01, "bader_charges_e": {"Hf99": 2.75, "O109": -1.28, "O115": -1.24, "O118": -1.3, "O124": -1.24, "sum over the ligands": -1.58}, "gap_eV": {"r²SCAN+rVV10": 3.87, "HSE06-D3(BJ)": 5.05}, "band_edges_from_the_vacuum_eV": {"r²SCAN+rVV10": {"highest_filled": -6.79, "lowest_empty": -2.92}, "HSE06-D3(BJ)": {"highest_filled": -7.48, "lowest_empty": -2.44}}, "dipole_e_Å": 0.05, "positions_Å": "O75 -0.21 2.65 12.38; O78 -2.99 3.60 12.63; Hf82 1.56 1.70 13.15; Hf88 2.02 5.70 13.55; Hf89 -4.22 2.01 13.45; O96 0.03 5.16 13.82; Hf99 -1.31 3.57 13.86; O102 -2.20 1.56 14.05; O105 -2.40 5.43 14.24; O106 2.74 7.12 14.99; O108 -5.26 6.26 14.87; O109 -4.01 2.91 15.49; C110 -3.07 3.20 16.27; C111 -3.48 3.34 17.75; F112 -4.09 2.23 18.17; F113 -2.45 3.59 18.54; F114 -4.36 4.36 17.85; O115 -1.88 3.43 15.98; H116 -5.42 5.59 15.54; H117 2.55 7.09 15.93; O118 0.61 2.73 14.93; C119 1.39 3.37 15.72; C120 1.63 2.67 17.09; F121 1.52 1.35 16.99; F122 0.71 3.11 17.96; F123 2.84 2.97 17.57; O124 1.95 4.44 15.53"}, {"state": "CF₃COOH", "formula": "C₂HO₂F₃", "bonded_neighbours_Å": {"H1": "O2 0.97"}, "bader_charges_e": {"H1": 0.61, "O8": -1.18}}]}, "run_times": ["r²SCAN+rVV10 relaxation in our DFT code, with the learned potential PET-MAD choosing the steps, 9 runs (108 to 124 atoms): 40 to 513 s each on 16 vCPUs (AMD EPYC, AMD EPYC 9755, Intel Xeon).", "r²SCAN+rVV10 single point in our DFT code, with a search for lower electronic states, 9 runs (108 to 124 atoms): 88 to 364 s each on 16 vCPUs (AMD EPYC, AMD EPYC 9755, Intel Xeon).", "search for low forms with the learned potential PET-MAD and D3(BJ), 5 runs (111 to 124 atoms): 1,175 to 3,448 s each on 16 vCPUs (AMD EPYC, Intel Xeon).", "search for low forms with the learned potential PET-MAD and D3(BJ), 2 runs (108 to 111 atoms): 1,807 to 2,414 s each on 32 vCPUs (AMD EPYC).", "rev-vdW-DF2 single point in our DFT code, with a search for lower electronic states, 3 runs (108 to 124 atoms): 42 to 168 s each on 16 vCPUs (AMD EPYC, Intel Xeon).", "RPBE single point in our DFT code, with a search for lower electronic states, 3 runs (108 to 124 atoms): 43 to 185 s each on 16 vCPUs (AMD EPYC, Intel Xeon).", "HSE06-D3(BJ) single point in our DFT code, with a search for lower electronic states (108 atoms): 19 s on one H200.", "ωB97M-V single point in our DFT code, with a search for lower electronic states (108 atoms): 45 s on one H200.", "HSE06-D3(BJ) single point in our DFT code, with a search for lower electronic states (116 atoms): 1,295 s on 16 vCPUs (Intel Xeon).", "ωB97M-V single point in our DFT code, with a search for lower electronic states (116 atoms): 4,073 s on 16 vCPUs (Intel Xeon).", "HSE06-D3(BJ) single point in our DFT code, with a search for lower electronic states (124 atoms): 35 s on one H100.", "ωB97M-V single point in our DFT code, with a search for lower electronic states (124 atoms): 62 s on one H100.", "search for a molecule's low forms with the learned potential OrbMol-v2 (8 atoms): 22 s on 8 vCPUs (AMD EPYC).", "r²SCAN+rVV10 relaxation of a molecule in our DFT code, with the learned potential OrbMol-v2 choosing the steps (8 atoms): 20 s on 16 vCPUs (AMD EPYC).", "r²SCAN+rVV10 single point of a molecule in our DFT code, with a search for lower electronic states (8 atoms): 38 s on 8 vCPUs (AMD EPYC).", "rev-vdW-DF2 single point of a molecule in our DFT code, with a search for lower electronic states (8 atoms): 27 s on 8 vCPUs (AMD EPYC).", "RPBE single point of a molecule in our DFT code, with a search for lower electronic states (8 atoms): 14 s on 8 vCPUs (AMD EPYC).", "HSE06-D3(BJ) single point of a molecule in our DFT code, with a search for lower electronic states (8 atoms): 15 s on one H200.", "ωB97M-V single point of a molecule in our DFT code, with a search for lower electronic states (8 atoms): 19 s on one H200."]}